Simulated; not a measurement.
{"formula": "SrLaIrO6", "space_group": "P-31c", "property": "magnetic ordering temperature, exchange couplings and magnons", "method": {"name": "r²SCAN linear response, with a classical Monte Carlo", "program": "The DFT code and UppASD 6.0.2"}, "notes": ["These values belong to the calculated collinear order, which may well not be the real one, and another order would have others.", "The spins are turned slightly, with all the electrons free to relax, and the energy is mapped on E = −Σ J e·e over pairs of unit vectors, so a positive J favours parallel spins.", "The Curie–Weiss temperature is much rougher than an ordering temperature, and can have the wrong sign where couplings compete.", "A coupling's neighbours are the number of such pairs that an atom of its first site has, on average.", "The values leave out spin–orbit coupling.", "The remaining notes are on the crystal's structure and ground state.", "Without a U, r²SCAN can turn an insulating oxide or halide with moments into a metal.", "The magnetic orders were compared without spin–orbit coupling, which is strong on Ir, and can change which is lowest.", "r²SCAN can give a metal moments that are too large, or that the real one lacks, and can choose the wrong order."], "caution": "Some of these results are doubtful; see the notes after them.", "values": {"curie_temperature_K": 151, "mean_field_temperature_K": 209, "curie_weiss_temperature_K": 209, "model_keeps_the_order": true, "magnon_bandwidth_meV": 77, "spin_wave_stiffness_meV_Å2": 196, "exchange_stiffness_pJ_per_m": 1.1, "mean_spins_with_what_they_induce_μB": {"Ir": 2.0}, "chief_couplings": [{"pair": "Ir–Ir", "distance_Å": 5.8, "neighbours": 6, "J_meV": 3.9}, {"pair": "Ir–Ir", "distance_Å": 5.85, "neighbours": 6, "J_meV": 6.44}, {"pair": "Ir–Ir", "distance_Å": 10.08, "neighbours": 12, "J_meV": -0.2}, {"pair": "Ir–Ir", "distance_Å": 11.21, "neighbours": 6, "J_meV": -0.41}, {"pair": "Ir–Ir", "distance_Å": 11.21, "neighbours": 6, "J_meV": -0.12}]}, "structure": {"cell": {"a": 5.804, "c": 9.587}, "sites": [["Sr", "2b", 0, 0, 0], ["La", "2c", "1/3", "2/3", 0.25], ["Ir", "2d", "2/3", "1/3", 0.25], ["O", "12i", 0.0625, 0.3958, 0.6387]], "relaxed_in": "r²SCAN", "starting_structure": "a calculated one from the Alexandria database"}, "ground_state": {"method": "r²SCAN", "program": "dft", "energy_above_hull_meV_per_atom": 125, "magnetic_order": "ferromagnetic"}, "notes_on_the_results": {"notes": ["An oxide or a halide without a gap is often a false metal, whose couplings can be far from the real crystal's.", "In this calculation it is a metal. The moment on O (0.14 μB) counts as induced, and not as a spin. Induced moments are by Hirshfeld's partitioning.", "All of one atom's couplings add up to: Ir +54.0 meV. The model fades them out between 12 and 24 Å, and each sum is of the faded ones, though the chief couplings are given whole.", "In the model this order is stable against every small turn, so no spiral, canting or other order lies lower.", "The magnons are from linear spin-wave theory without anisotropy. Their stiffness is the geometric mean of three principal values that run from 180 to 230 meV Å². The higher magnons would be broadened by the electrons' spin flips.", "The response is on a k-mesh of 360 points, with a smearing of 0.1 eV.", "A metal's distant couplings converge slowly. In our test on 142 metals of up to 16 atoms, by the force theorem, a k-mesh 1.5 times as fine, with the couplings faded out by 36 Å, changed the mean-field temperature by a median 1%. It changed those stiffnesses and magnon speeds that we would give as values by a median 3%, and one in ten by over 14%, and it reversed the order's stability against small turns in 9 of the metals."]}, "run_times": {"this_property": ["r²SCAN single point (18 atoms, 60 k-points, spin-polarised, light settings): 8 s on 16 vCPUs (AMD EPYC).", "r²SCAN single point with exchange couplings (18 atoms, 360 k-points, spin-polarised): 4.0 min on 16 vCPUs (Intel Xeon).", "UppASD, classical Heisenberg Monte Carlo temperature scan with the model's ground state and spin waves (2 spins and 418 couplings per cell, supercells of some thousands of spins): 2.8 min on 2 vCPUs (AMD EPYC).", "Together these used 72 vCPU-minutes."]}}